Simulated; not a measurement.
{"step": "SiH2I2* → SiH2I* + I*", "face": "PtSi(011)", "about": "Part of a network of reactions for the thermal atomic layer deposition of PtSi on itself. The slab was cut from the crystal at rev-vdW-DF2's lattice (a = 5.657, b = 3.626, c = 5.967 Å), and is 8.2 Å thick, with its lowest 50% of atoms held and Si outermost. In rev-vdW-DF2 it had the lowest surface energy of 37 endings of 9 low-index faces that aren't polar, each in its smallest cell, at chemical potentials midway between those of the film's equilibria with its two neighbouring solids. In rev-vdW-DF2's tests of this slab with Cl, CO and an adatom, a finer k-mesh than the energies' moved an energy of adsorption by up to 0.02 eV (1.4%), and more held layers by 0.11 eV (9.7%), where the percentages are of those energies' mean size.", "method": "Plane-wave PAW DFT in our DFT code. rev-vdW-DF2 made the structures and vibrations, from starts that learned potentials proposed, and r²SCAN+rVV10, optB88-vdW and RPBE are single points on those structures. optB88-vdW is close kin to rev-vdW-DF2, so their agreement shows little, and RPBE has no dispersion, so it binds large fragments too weakly. A star marks what is adsorbed. Each fragment is alone in its cell on a clean face, where a film that grows is crowded and rough. Energies are electronic, with no zero-point energy unless they say so. The slab is Pt48Si48, with its lowest 48 atoms held, in a cell of 1.58 nm² by 25 Å, with a dipole correction. Its k-mesh is 2×2 shifted for structures and 2×2 shifted for energies, which are extrapolated from a Gaussian smearing of 0.2 eV. Each energy had a search for lower electronic states. rev-vdW-DF2's also tested for a magnet, and the other methods have spin only where it found one. Wavenumbers are with the slab held still, so by the reduced mass the stretch of a bond to one of its atoms is too low, by up to about half where that atom is much the lighter. Reactants and products are each at their lowest found, and apart, from runs that aren't among those timed here. For a metal complex that any cycle doses, a whole silane, H2, O2, O3 and N2O, that is only among the forms in which it lands from the gas. Free molecules and solids were relaxed in rev-vdW-DF2 too, in cells and meshes of their own, and each method has one cutoff for them and the slab. Atoms count as bonded within 1.22 times the sum of their covalent radii plus 0.1 Å, and hollows of different stacking aren't told apart.", "search": "The learned potential PET-MAD began 18 scans and 40 guesses with the bonds half made, and refined the lowest, which it also tried at 24 other places. Another learned potential climbed from 32 copies of the lowest tops. DFT tried 3 of the lowest paths, and a lower one may exist. Moves between sites and conformers are taken to be faster than the step. One calculator jumped between all these structures, which is the likely cause of any warning on its trajectory's energy.", "known_errors": ["Against 15 barriers of small molecules on Ru, Rh, Ir and NiAl, derived from measurements (three are those of functionals that match molecular beams, one of them RPBE), the mean absolute error was 0.41 eV (46% of the mean size) in rev-vdW-DF2, 0.50 (55%) in r²SCAN+rVV10, 0.35 (39%) in optB88-vdW and 0.16 (18%) in RPBE. On average rev-vdW-DF2 put the 7 from the gas 0.56 eV (77%) too low, the 5 splittings on the surface 0.29 eV (31%) too low and the 3 recombinations 0.28 eV (22%) too high. In rev-vdW-DF2, 29 differences between them of over 0.2 eV (0.87 on average) were 58% off, and 86% had the right sign. So rev-vdW-DF2 missed our pass mark (0.2 eV and 25%, with differences under 50% off and 85% right in sign). RPBE met it. Trends between faces are barely tested. No measured case had a halogen, a precursor or a large ligand, or was on Mo or a silicide.", "A random 162 steps were searched again on PET-MAD alone, about three times as hard and from another seed. In rev-vdW-DF2 its top was over 0.1 eV lower (about 14% of a typical barrier) in 24, and that much higher in 11. Only 10 of the lower ones were converged saddles that lead to the products, and those were at most 0.5 eV lower.", "As a test of the program alone, VASP made r²SCAN+rVV10 single points on the same structures for 1099 steps of smaller fragments without spin. Its barriers differed from our DFT code's by a mean 0.004 eV (0.6% of their mean size), and by at most 0.03."], "outcome": "The top is a saddle that was converged on DFT's forces, with a negative curvature along its mode. DFT relaxations from its two sides gave the structures before and after it. Those could stop at 0.05 eV/Å, so either may be a shelf and no true minimum.", "top_above_the_reactants_eV": {"rev-vdW-DF2": 0.1, "r²SCAN+rVV10": 0.08, "optB88-vdW": 0.15, "RPBE": 0.14, "range": "0.07 eV, 60% of their mean size (0.07 eV without RPBE)"}, "top_above_the_free_molecule_eV": {"rev-vdW-DF2": -0.48, "r²SCAN+rVV10": -0.56, "optB88-vdW": -0.52, "RPBE": 0.42, "range": "0.98 eV, 198% of their mean size (0.08 eV without RPBE)", "signs": "differ, but only by RPBE's"}, "reaction_energy_eV": {"rev-vdW-DF2": -1.48, "r²SCAN+rVV10": -1.73, "optB88-vdW": -1.43, "RPBE": -1.57, "range": "0.30 eV, 19% of their mean size (0.30 eV without RPBE)", "signs": "agree"}, "rates": {"about": "By transition-state theory, at kT/h over the highest in free energy of the top and the two sides, with no tunnelling, diffusion or count of equivalent paths. Where two fragments meet, a constant is per site, and is to be multiplied by both coverages. The adsorbate's atoms vibrate harmonically on a rigid slab, with imaginary modes and those under 50 cm⁻¹ raised to that, which understates the entropy of what is loosely bound.", "°C": [200, 300, 400], "forward": {"rev-vdW-DF2_zero_point_change_to_the_top_eV": -0.04, "rev-vdW-DF2_prefactor_over_the_top_at_300_°C_per_s": "3.1e+12", "log10_rate_constant_per_s": {"rev-vdW-DF2": [11.9, 12.0, 12.1], "r²SCAN+rVV10": [12.0, 12.1, 12.2], "optB88-vdW": [11.3, 11.5, 11.7], "RPBE": [11.4, 11.6, 11.8], "range": [0.7, 0.6, 0.5], "range_without_RPBE": [0.7, 0.6, 0.5]}}, "backward": {"rev-vdW-DF2_zero_point_change_to_the_top_eV": -0.03, "rev-vdW-DF2_prefactor_over_the_top_at_300_°C_per_s": "4.6e+12", "log10_rate_constant_per_s": {"rev-vdW-DF2": [-3.7, -0.9, 1.2], "r²SCAN+rVV10": [-6.3, -3.0, -0.6], "optB88-vdW": [-3.8, -0.9, 1.1], "RPBE": [-5.2, -2.0, 0.2], "range": [2.6, 2.1, 1.8], "range_without_RPBE": [2.6, 2.1, 1.8]}}, "from_the_gas": {"about": "Of an ideal gas that is trapped at every collision, and then either leaves or takes this step, on 15 sites a nm².", "collisions_per_site_and_s_at_10_Pa": [4800.0, 4400.0, 4000.0], "log10_chance_per_collision": {"rev-vdW-DF2": [-0.1, -0.3, -0.7], "r²SCAN+rVV10": [0.0, -0.1, -0.3], "optB88-vdW": [0.0, -0.2, -0.5], "RPBE": [-9.0, -8.1, -7.4], "range": [9.0, 8.0, 7.1], "range_without_RPBE": [0.1, 0.2, 0.4]}}}, "in_rev-vdW-DF2": {"apart": {"SiH2I2*": "I to 1 Si", "I*": "I to 1 Si", "SiH2I*": "Si to 1 Si"}, "along_the_path": {"before": {"eV_against_the_top_on_the_structures_mesh": -0.05, "parting_Si2–I5_Å": 2.55, "bonded": "I to 1 Si"}, "top": {"eV_against_the_top_on_the_structures_mesh": 0.0, "parting_Si2–I5_Å": 2.72, "bonded": "I to 1 Si"}, "after": {"eV_against_the_top_on_the_structures_mesh": -1.6, "parting_Si2–I5_Å": 5.58, "bonded": "Si to 1 Si; I to 1 Si"}}, "at_the_top": {"bonds_to_the_slab_Å": {"I5–Si(s)": [2.74]}, "own_bonds_Å": {"I1–Si2": 2.44, "Si2–H3": 1.48, "Si2–H4": 1.5, "Si2–I5": 2.72}, "bader_charge_e": 0.03, "bader_charges_e": {"I1": -0.47, "Si2": 2.02, "H3": -0.6, "H4": -0.58, "I5": -0.34}, "work_function_eV": {"clean": 5.07, "with_it": 4.77}, "largest_move_of_a_slab_atom_Å": 0.1, "wavenumbers_cm-1": "106i 13 24 32 50 68 99 123 343 483 568 614 737 1986 2182", "structure_Å": "I1 0.00 0.00 4.17; Si2 -1.25 0.08 2.07; H3 -1.95 -1.17 1.71; H4 -0.78 1.06 1.04; I5 -3.47 1.55 2.61; Si(s) -3.80 1.80 -0.10"}}, "notes": ["SiH2I2* is taken as it lands from the gas, with no full bond from its Si to the slab. A form with one may be much lower, and may be the one in which it lands on another face.", "In RPBE the reactant lies above the free molecule at this structure, so that method's rates here mean little."], "run_times": ["a search for a fragment's poses with the learned potential PET-MAD (101 atoms): 768 s on 16 vCPUs (AMD EPYC).", "a search for a step's saddles with the learned potential PET-MAD (101 atoms): 1,919 s on 16 vCPUs (AMD EPYC).", "rev-vdW-DF2 search for a saddle and its ends in our DFT code, with the learned potential PET-MAD choosing the steps (101 atoms): 1,253 s on 16 vCPUs (Intel Xeon).", "rev-vdW-DF2 relaxation of a slab in our DFT code (96 atoms): 43 s on 16 vCPUs (AMD EPYC).", "rev-vdW-DF2 single point on a slab in our DFT code, with a search for lower electronic states, 3 runs (96 to 101 atoms): 25 to 525 s each on 16 vCPUs (AMD EPYC).", "r²SCAN+rVV10 single point on a slab in our DFT code, with a search for lower electronic states, 2 runs (96 to 101 atoms): 137 to 248 s each on 16 vCPUs (AMD EPYC, Intel Xeon).", "optB88-vdW single point on a slab in our DFT code, with a search for lower electronic states, 2 runs (96 to 101 atoms): 42 to 118 s each on 16 vCPUs (AMD EPYC, Intel Xeon).", "RPBE single point on a slab in our DFT code, with a search for lower electronic states, 2 runs (96 to 101 atoms): 25 to 91 s each on 16 vCPUs (AMD EPYC, Intel Xeon).", "searches for saddles and their ends with a learned potential, and not DFT (101 atoms): 26 s on one shared H100.", "rev-vdW-DF2 force constants of an adsorbate by finite differences in our DFT code (101 atoms): 794 s on 16 vCPUs (Intel Xeon)."]}